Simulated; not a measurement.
{"series": "Rh(MeCp)* → Rh(cyclo[C(CH2)CHCHCHCH])* + H* (MeCp is methylcyclopentadienyl, C6H7) on Rh(211)", "what_changes": "the layer that covers the face", "about": "These values are gathered from the members' own records, and the series may have further members that aren't given here. A pair of members is compared in the methods that have both. The methods disagree on it if two put it in opposite orders, each by more than any stated margin, and it's otherwise too close to tell if one is within that margin. Signs are counted likewise. A percentage is null where the mean size is within the margin. Agreement between methods doesn't show that they're right.", "quantities": [{"quantity": "the top above the reactants, in eV", "methods_and_checks": ["Plane-wave PAW DFT. rev-vdW-DF2 made the structures and vibrations, from starts that learned potentials proposed, and r²SCAN+rVV10, optB88-vdW and RPBE are single points on those structures. optB88-vdW is close kin to rev-vdW-DF2, so their agreement shows little. RPBE has no dispersion, so it binds large fragments too weakly, to the slab and to each other. A star marks what is adsorbed. Energies are electronic, with no zero-point energy unless they say so. PET-MAD ran with D3 dispersion. A covered cell keeps its whole layer, and no barrier to getting through that is counted. Against 15 barriers of small molecules on Ru, Rh, Ir and NiAl, derived from measurements (three are those of functionals that match molecular beams, one of them RPBE), the mean absolute error was 0.41 eV (46% of the mean size) in rev-vdW-DF2, 0.50 (55%) in r²SCAN+rVV10, 0.35 (39%) in optB88-vdW and 0.16 (18%) in RPBE. On average rev-vdW-DF2 put the 7 from the gas 0.56 eV (77%) too low, the 5 splittings on the surface 0.29 eV (31%) too low and the 3 recombinations 0.28 eV (22%) too high. In rev-vdW-DF2, 29 differences between them of over 0.2 eV (0.87 on average) were 58% off, and 86% had the right sign. So rev-vdW-DF2 missed our pass mark (0.2 eV and 25%, with differences under 50% off and 85% right in sign). RPBE met it. Trends between faces are barely tested. No measured case had a halogen, a precursor or a large ligand, or was on Mo or a silicide. That check is of clean faces. Among spectators only two values were checked, water's binding among O on Ru and CO's barrier to burning among O on Rh (with 0.44 of a layer, against the measured 0.5), and the mean absolute error was 0.18 eV (20% of the mean size) in rev-vdW-DF2, 0.33 (37%) in r²SCAN+rVV10, 0.18 (21%) in optB88-vdW and 0.27 (30%) in RPBE. These are too few for a pass."], "members": [{"member": "none", "rev-vdW-DF2": 0.55, "r²SCAN+rVV10": 0.57, "optB88-vdW": 0.62, "RPBE": 0.66}, {"member": "O*, 6 in the cell, or 5.6 a nm²", "note": "Its own record lists doubts.", "rev-vdW-DF2": 0.83, "r²SCAN+rVV10": 0.8, "optB88-vdW": 0.92, "RPBE": 1.0}], "agreement": {"margin": 0.05, "all methods but RPBE": {"on_each_member's_sign": {"agree": 2, "disagree": 0}, "on_each_pair's_order": {"agree": 1, "disagree": 0}}, "all methods": {"on_each_member's_sign": {"agree": 2, "disagree": 0}, "on_each_pair's_order": {"agree": 1, "disagree": 0}}, "r²SCAN+rVV10 against rev-vdW-DF2": {"on_each_member's_sign": {"agree": 2, "disagree": 0}, "on_each_pair's_order": {"agree": 1, "disagree": 0}, "mean_difference": -0.005, "mean_absolute_difference_as_percent_of_the_mean_size": 3.6, "mean_absolute_difference_in_changes_between_members_as_percent_of_their_mean_size": 17.9}, "optB88-vdW against rev-vdW-DF2": {"on_each_member's_sign": {"agree": 2, "disagree": 0}, "on_each_pair's_order": {"agree": 1, "disagree": 0}, "mean_difference": 0.08, "mean_absolute_difference_as_percent_of_the_mean_size": 11.6, "mean_absolute_difference_in_changes_between_members_as_percent_of_their_mean_size": 7.1}, "RPBE against rev-vdW-DF2": {"on_each_member's_sign": {"agree": 2, "disagree": 0}, "on_each_pair's_order": {"agree": 1, "disagree": 0}, "mean_difference": 0.14, "mean_absolute_difference_as_percent_of_the_mean_size": 20.3, "mean_absolute_difference_in_changes_between_members_as_percent_of_their_mean_size": 21.4}}}]}